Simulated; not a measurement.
{"formula": "La4SeS5", "space_group": "Immm", "property": "orbital make-up of the electronic states", "method": {"name": "r²SCAN+rVV10, with Löwdin's projections of the states", "program": "our DFT code", "known_error": "In our tests on 61 crystals, our DFT code and VASP agreed within 0.05 eV on a centre and 1 point on a share nine times in ten, but another choice of orbitals often changes a share by 10 to 60% of itself, and typically moves a centre by 0.1 eV, or by 0.3 for an early metal's d and 0.7 for a metal's p."}, "notes": ["Our DFT code projects the states on free atoms' orbitals, made orthogonal by Löwdin's method, and our own script averages over energy, so counts and shares are approximate.", "A shell's centre is the mean energy of the middle 80% of its filled states, over all its element's atoms, and its marks are the means around their 10% and 90% points. Its count includes its share of the bonds, so a formally empty shell has one too.", "Energies are from the valence-band top, and states are counted down to −12 eV, or −17 for La 5d, Se 4p and S 3p. A shell may have gaps between its marks, so its centre is a mean and needn't be a level. Weight in a distant band can pull a mark far out, and the centre too.", "The shares of the highest filled and the lowest empty state are means over any states that are degenerate with them. Those within 0.3 eV can differ, since a flatter band nearby can outweigh that state.", "The rest of the states lies in shells that aren't named, such as most elements' outer s, or in no orbital, as between the atoms. Most metals' empty p shells aren't projected on, so their neighbours' counts and shares take in part of that weight.", "The d shell of La is wide enough to take in part of the neighbours' states, so its weight in the filled states can be too high.", "The f shell of La is empty in the free atom, so its count is mixed in from other states, and its weight in the filled states depends much on the projection.", "These states are calculated without spin–orbit coupling, which would split Se 4p.", "The remaining notes are on the crystal's structure and ground state.", "The gap in r²SCAN+rVV10 is typically 20 to 30% too narrow, by our tests."], "values": {"filled_shells": {"La 5d": {"electrons_per_atom": 1.7, "centre_eV": null, "lower_mark_eV": null, "upper_mark_eV": -0.8}, "La 4f": {"electrons_per_atom": 0.2, "centre_eV": -1.0, "lower_mark_eV": -4.0, "upper_mark_eV": -0.2}, "Se 4p": {"electrons_per_atom": 4.7, "centre_eV": -1.93, "lower_mark_eV": -2.9, "upper_mark_eV": -0.8}, "S 3p": {"electrons_per_atom": 4.7, "centre_eV": -1.39, "lower_mark_eV": -2.6, "upper_mark_eV": -0.3}}, "shares_within_0.3_eV_of_the_valence_band_top_percent": {"S 3p": 80, "Se 4p": 6, "La 4f": 6, "La 5d": 5, "the rest": 3}, "shares_within_0.3_eV_of_the_conduction_band_bottom_percent": {"La 5d": 91, "La 4f": 2, "S 3p": 1, "Se 4p": 1, "the rest": 4}, "shares_of_the_highest_filled_state_percent": {"S 3p": 64, "Se 4p": 23, "La 4f": 6, "La 5d": 4, "the rest": 2}, "shares_of_the_lowest_empty_state_percent": {"La 5d": 96, "the rest": 4}}, "structure": {"cell": {"a": 4.342, "b": 7.987, "c": 16.594}, "sites": [["La", "4g", 0, 0.2378, 0], ["La", "4i", 0, 0, 0.2885], ["Se", "2c", 0.5, 0.5, 0], ["S", "2b", 0, 0.5, 0.5], ["S", "8l", 0, 0.2698, 0.1679]], "relaxed_in": "r²SCAN+rVV10", "starting_structure": "a calculated one from the Alexandria database"}, "ground_state": {"method": "r²SCAN+rVV10", "program": "our DFT code", "energy_above_hull_meV_per_atom": 107, "magnetic_order": "none"}, "notes_on_the_results": {"notes": ["Part of La 5d lies far down, among the s bands, which pull its lower mark down to −11.1 eV, and can pull its centre too, which comes out at −2.86 eV, so neither is given as a value."]}, "run_times": {"this_property": ["Our DFT code, r²SCAN+rVV10 single point with density of states (10 atoms, 6×6×6 k-mesh, 13×13×13 k-mesh for the density of states): 36 s on 16 vCPUs (AMD EPYC)."]}}